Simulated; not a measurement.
{"formula": "Mn3(PO4)2", "space_group": "P-1", "property": "magnetic ground state among collinear orders", "method": {"name": "r²SCAN+U (U = 1.7 eV on Mn)", "program": "dft", "known_error": "On oxides and halides with a U in our tests, it told rightly whether a magnet has a net moment or is an antiferromagnet in 158 of 184, missed measured ordered moments by 0.3 μB on average, and gave an order to 10 of 11 that really have none. Its competing phases and elements may have used any of our builds. Put on one zero, their energies agreed within 0.13 meV per atom in nine of ten, but about one magnetic run in fifty ended in another state."}, "notes": ["The moments are spins alone, and a site's is that within a sphere whose radius is about 0.4 of its atom's shortest bond.", "A label such as Mn1 counts that element's sites, in the structure's order.", "In our tests on oxides of divalent Mn or Ni, the gap in r²SCAN with a U was mostly too narrow, by up to 1.8 eV."], "caution": "Some of these results are doubtful; see the notes after them.", "values": {"magnetic_order": "antiferromagnetic", "kind_of_order_is_decided_in_this_method": false, "net_moment_μB_per_formula_unit": 0.0, "site_moments_μB": {"Mn1": [4.17, -4.17], "Mn2": [4.21, -4.21]}, "list_of_orders": [{"order": "the ground state's order (spins opposed in all of the Mn2–Mn2 pairs at 3.28 Å, all of the Mn1–Mn2 pairs at 3.37 Å, all at 3.69 Å and all at 3.97 Å)", "energy_meV_per_magnetic_atom": -11.2}, {"order": "spins opposed in none of the Mn2–Mn2 pairs at 3.28 Å, all of the Mn1–Mn2 pairs at 3.37 Å, all at 3.69 Å and none at 3.97 Å", "energy_meV_per_magnetic_atom": -11.2}, {"order": "spins opposed in none of the Mn2–Mn2 pairs at 3.28 Å, all of the Mn1–Mn2 pairs at 3.37 Å, all at 3.69 Å and all at 3.97 Å", "energy_meV_per_magnetic_atom": -11.0}, {"order": "parallel spins", "energy_meV_per_magnetic_atom": 0}]}, "structure": {"cell": {"a": 5.089, "b": 5.285, "c": 6.606, "alpha": 74.77, "beta": 86.2, "gamma": 66.81}, "sites": [["Mn", "1a", 0, 0, 0], ["Mn", "2i", 0.2877, 0.248, 0.3094], ["P", "2i", 0.3573, 0.3681, 0.7809], ["O", "2i", 0.1517, 0.6767, 0.6917], ["O", "2i", 0.2477, 0.2356, 0.9889], ["O", "2i", 0.3416, 0.6393, 0.1813], ["O", "2i", 0.3821, 0.179, 0.6312]], "relaxed_in": "r²SCAN+U (U = 1.7 eV on Mn)", "starting_structure": "a calculated one from the Open Quantum Materials Database"}, "ground_state": {"method": "r²SCAN+U", "program": "dft", "energy_above_hull_meV_per_atom": 17}, "notes_on_the_results": {"notes": ["By their coarse meshes of k-points, the list's energies can be several meV off.", "The crystal lies 17 meV per atom above another structure of this formula, a measured one (COD 1535059) in space group P2_1/c.", "The magnetic order is undecided, since the lowest states are too close to rank with confidence. One of them has a net moment of 5.0 μB per formula unit, and the values are for another. Spins are opposed in all of the Mn2–Mn2 pairs at 3.27 Å and in all of the Mn1–Mn2 pairs at 3.37 Å. The spins form alternating (001) layers, 2.0 to 2.4 Å apart.", "This is the lowest state found from 17 collinear starts. The list's distances and energies, per Mn, are from rougher runs with fewer k-points, on the structure relaxed from parallel spins. With the two compared states relaxed and with the full k-points, this state lies 11.5 meV per Mn below parallel spins. The gap depends on the order: in r²SCAN+U and on the same k-points, another state, with a net moment of 5.0 μB per formula unit, has a gap that is 0.44 eV narrower. The list leaves out further states, from −10.7 up."]}}